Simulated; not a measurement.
{"what": "Modifying a surface, as before an etch: OH replaced by F, on 4H-SiC(0001), with one OH on each top Si atom", "coverage": "1 exchange in the cell, which is 1.0 per nm², or 1/12 for each (1×1) cell of the unreconstructed face", "series": "The coverage changes, through 1, 3, 6, 9 and 12 in the cell.", "method": "Plane-wave PAW DFT in our DFT code, with a smooth cutoff centred on 570 eV, a Γ-centred 3×3 mesh, a dipole correction, and Gaussian smearing of 0.02 eV, extrapolated to zero. Slabs and gases were relaxed in r²SCAN+rVV10. RPBE, rev-vdW-DF2 and HSE06 are single points on the r²SCAN+rVV10 structures and lattice, and of those only rev-vdW-DF2 has dispersion. The cell keeps the untreated lattice, so a modified layer can be strained. Energies have no zero-point, thermal or spin–orbit terms, and none is a barrier. Each slab's energy had a search for lower electronic states, spin-polarised ones included (a lighter one in HSE06). Each gas is the lowest of a few shapes, in each functional's own lowest spin, which needn't be the measured ground state.", "starting_surface": "C₄₈H₂₄O₁₂Si₄₈, over 98.3 Å². The slab was cut from the bulk crystal, with 4 bilayers and an H-capped back. The lowest bilayer and its H are held. The best arrangements from annealing with the learned potential PET-MAD-S were at most 0.01 eV lower in DFT. The full, ordered layer is an idealised ending. It ends on a hexagonally stacked bilayer, which is one of this polytype's two sorts of terrace.", "search": "Basin hopping with short anneals, on the learned potentials PET-MAD-XS and PET-MAD-S (1.6), which have no spin, tried 3,642 structures, with the added atoms on the surface, in its bonds and beneath it. The lowest structures with other added elements were also tried here, first on a learned potential. The surface's own atoms could move, but none was added or lost beyond the exchange, which fixes only the net composition. A structure didn't count if a molecule had come off (but for a hydride that hydrogen bonds hold), if two like added atoms had bonded, if one lay among the held atoms, or if it stood over 6 Å above the starting top. Nor did one in which another OH had come apart, though that can be downhill by itself. DFT calculated 6 of them and relaxed 6, with PET-MAD-S choosing the optimiser's steps. The lowest in this cell needn't be the real surface's form, nor one that it can reach.", "known_errors": "This kind's check against measurements passed for structures, and missed for energies and levels. In r²SCAN+rVV10, 25 bond lengths of adatoms on metals, Si and Ge were off by a mean 1.3% (0.03 Å), and the commonest site was right in all 30 layers, though for I on Ni(100) the lowest structure was a rebuilt one, and not the measured overlayer. It overbound H, O, Cl and I on metals by a mean 12% of the bond to the free atom (0.41 eV in 14 cases, against a mark of 8%), and by 28% in the four with a halogen. On those 14, rev-vdW-DF2 erred by 12% and RPBE by 5%. They take the lowest calculated coverage, which can be below the measured one. In r²SCAN+rVV10, eight changes of a work function, ionisation energy or electron affinity were off by a mean 38% (0.51 eV, against a mark of 25%), and 11 of 12 measured signs were right. The largest error was 87% (2.6 eV), for O on diamond, where the search found a rebuilt layer that the real surface needn't have. No binding energy was checked on a semiconductor. Against nine measured enthalpies of reactions among main-group gases, the bare electronic energies were off by a mean 2% (0.16 eV) in r²SCAN+rVV10, 8% in RPBE, 5% in rev-vdW-DF2 and 2% in HSE06. Against four of tungsten's fluorides, which also lack spin–orbit coupling, r²SCAN+rVV10 overbound by a mean 7% (0.9 eV). Removal energies haven't been checked against measurements, and aren't etch rates. They can jump by several eV between coverages, with how well the hole heals. Of about 1,600 whose remaining atoms another calculation also reached, a fifth were over 10% lower with the rest in its lowest known form. RPBE's removal energies can be far below the others'. In one test each on Si, TiN and HfO₂, relaxing the slabs in RPBE at its own volume raised them by 1, 5 and 19% (up to 0.65 eV), which closed under a fifth of that difference. A second search, twice as hard and from another seed, ended over 0.05 eV a cell above or below the first in 3 of 78 plain overlayers, and in 33 of 76 rebuilt layers. Those 33 differed by a median 3% of the mean reaction energy (0.04 eV), and four by over 10%. On the same structures and one k-point, VASP differed from our DFT code by a mean 0.7% in both 173 reaction energies (0.01 eV) and 100 removal energies (0.03 eV).", "lowest_structure_in_r²SCAN+rVV10": "The added atoms lie on the surface, and break none of its back bonds.", "reaction_energies_eV (negative is downhill)": [{"reaction": "OH(surface) + HF(g) → F(surface) + H₂O(g)", "mean_from_the_starting_surface": {"r²SCAN+rVV10": -0.18, "RPBE": -0.3, "rev-vdW-DF2": -0.14, "HSE06": -0.21}, "methods_on_its_sign": "they agree, but in r²SCAN+rVV10 the starting surface's own lower form could account for its being downhill"}, {"reaction": "OH(surface) + 1/2 F₂(g) → F(surface) + 1/2 O₂(g) + 1/2 H₂(g)", "mean_from_the_starting_surface": {"r²SCAN+rVV10": -0.51, "RPBE": -0.64, "rev-vdW-DF2": -0.43, "HSE06": -0.5}, "methods_on_its_sign": "they agree"}], "taking_off_an_atom": {"about": "The energy to take one atom of the surface into the gas, alone or with ligands from within 5 Å. PET-MAD-S ranked up to 12 unlike atoms that have enough within that reach, mostly with only their own and the nearest others, and DFT relaxed what the easiest of those left behind. That had no further search, so each value is an upper bound on its reaction's energy in this cell. A lone atom was taken from a modified site. Bonds and moves are net changes, since a like atom can drop into the hole. Only these products were tried.", "from_this_surface": [{"leaves_as": "SiF(g)", "its_unpaired_electrons_in_r²SCAN+rVV10": 1, "energy_eV": {"r²SCAN+rVV10": 9.75, "RPBE": 8.38, "rev-vdW-DF2": 9.37, "HSE06": 9.56}, "methods_on_the_sign": "they agree", "bonds_cut": {"C–Si": 3}, "its_ligands": "It had 1 of its 1 ligand already. For this product no atom was tried with its neighbours' ligands, which could cost less.", "atoms_tried": 1, "largest_move_of_the_rest_Å": 0.54}], "from_the_starting_surface": [{"leaves_as": "Si(g)", "its_unpaired_electrons_in_r²SCAN+rVV10": 2, "energy_eV": {"r²SCAN+rVV10": 11.77, "RPBE": 10.73, "rev-vdW-DF2": 11.4, "HSE06": 11.65}, "methods_on_the_sign": "they agree", "bonds_cut": {"C–Si": 3, "Si–O": 1}, "net_bonds_gained_by_the_rest": {"C–O": 1}, "atoms_tried": 1, "largest_move_of_the_rest_Å": 1.56}]}, "the_modified_layer": {"about": "All in r²SCAN+rVV10, as means over each group. For the surface's own atoms, two numbers are the values before and after the modification. Bonds are judged by distance. A back bond joins two of the starting surface's atoms, other than H and terminal groups, and counts as broken once it's 25% longer or another atom has gone into it. ICOHP (more negative for a stronger covalent bond, and not a bond energy) and the bond order ICOBI come from our DFT code's own, still provisional projection, and compare only between bonds of the same elements. Bader's charges are left out where their basins are in doubt. Löwdin's depend on the projection, and show only trends.", "added_atoms": [{"atoms": "1 F, bonded to 1 Si", "height_over_those_Å": 1.61, "Bader_charge_e": -0.88, "Löwdin_charge_e": -0.47, "F–Si": {"length_Å": 1.609, "ICOHP_eV": -8.53, "ICOBI": 0.64}}], "lowest_and_highest_added_atom_over_the_starting_top_Å": [-0.49, -0.49], "mean_distance_to_the_nearest_like_added_atom_Å": {"F": 10.65}, "the_surface's_atoms": [{"atoms": "1 Si, bonded to 1 F of the added atoms", "rise_Å": -0.03, "Bader_charge_e": [3.02, 3.04], "change_of_Löwdin_charge_e": 0.08, "back_bonds_an_atom": {"before": 3.0, "kept": 3.0}, "kept_back_bonds": {"to": "C", "length_Å": [1.877, 1.866], "ICOHP_eV": [-7.24, -7.42], "ICOBI": [0.805, 0.821]}}], "broken_back_bonds_in_the_cell": 0}, "levels_eV": {"about": "The edges are the highest filled and lowest empty levels on the mesh, from the vacuum over the top face. The whole slab's are often states of its untreated back, so the upper half's take only levels with a third or more of their weight above about the starting slab's middle, and can jump by 1 eV or more as a level crosses that share. They are a thin slab's, which may be surface states, and aren't the bulk's ionisation energy or electron affinity.", "edges": {"r²SCAN+rVV10": {"before": {"whole_slab": [-5.78, -2.99], "upper_half": [-6.0, -2.99]}, "after": {"whole_slab": [-5.89, -3.11], "upper_half": [-6.11, -3.11]}}, "HSE06": {"before": {"whole_slab": [-6.28, -2.91], "upper_half": [-6.44, -2.91]}, "after": {"whole_slab": [-6.39, -3.03], "upper_half": [-6.55, -3.03]}}}, "rise_of_the_vacuum_level_over_the_held_atoms'_potential": {"r²SCAN+rVV10": 0.11, "RPBE": 0.11, "rev-vdW-DF2": 0.1, "HSE06": 0.12}}, "other_structures": {"others_that_r²SCAN+rVV10_relaxed_to_within_0.01_to_0.2_eV_a_cell": 3}, "structure": {"about": "Relaxed in r²SCAN+rVV10, in Cartesian Å, and without its 84 deepest atoms.", "cell": [[10.652, 0.0, 0.0], [-5.326, 9.225, 0.0], [0.0, 0.0, 31.0]], "added": ["F -2.57 4.63 12.84"], "others": ["H -3.33 7.88 13.38", "H -0.67 5.85 13.38", "H 4.63 5.70 13.34", "H 1.99 1.95 13.34", "H -0.69 8.81 13.33", "H 4.64 2.61 13.33", "H 1.97 5.06 13.33", "H 4.64 8.73 13.32", "H 7.29 2.00 13.32", "H 1.97 8.15 13.32", "H -0.68 2.56 13.32", "O 5.39 6.12 12.92", "O -5.23 9.14 12.91", "O 2.77 4.69 12.91", "O 0.10 2.98 12.91", "O 2.79 1.62 12.91", "O -2.50 7.72 12.91", "O 5.44 2.97 12.91", "O 8.10 1.65 12.91", "O 2.77 7.78 12.91", "O 0.11 9.14 12.91", "O 0.14 6.08 12.91", "Si 5.33 6.13 11.28", "Si 5.34 9.20 11.27", "Si 5.33 3.06 11.27", "Si 2.67 4.63 11.27", "Si -2.65 7.70 11.27", "Si 2.68 1.55 11.27", "Si 0.01 3.05 11.26", "Si 8.00 1.55 11.26", "Si 2.68 7.70 11.26", "Si 0.01 9.21 11.26", "Si 0.02 6.14 11.26", "Si -2.65 4.62 11.23", "C -3.55 6.16 10.67", "C 1.78 0.01 10.66", "C 4.44 4.60 10.66", "C 1.78 3.09 10.66", "C 7.11 0.02 10.65", "C 9.77 1.52 10.65", "C 1.78 6.16 10.65", "C 7.10 3.09 10.65", "C 4.44 1.52 10.65", "C -0.88 7.67 10.65", "C -0.88 4.60 10.65", "C 4.44 7.67 10.65"]}, "run_times": ["r²SCAN+rVV10 relaxation of the starting surface in our DFT code, with other functionals' single points (132 atoms): 1,287 s on 16 vCPUs (Intel Xeon).", "r²SCAN+rVV10 relaxations of a gas in our DFT code, with other functionals' single points, 7 runs (1 to 3 atoms): 29 to 1,851 s each on 8 vCPUs (AMD EPYC).", "r²SCAN+rVV10 relaxations with the treatment undone, in our DFT code (132 atoms): 1,161 s on 16 vCPUs (AMD EPYC).", "r²SCAN+rVV10 relaxations of the surfaces that products leave behind, in our DFT code, with other functionals' single points, 2 runs (129 to 131 atoms): 2,835 to 4,160 s each on 16 vCPUs (Intel Xeon, Intel Xeon Platinum 8488C).", "HSE06 single points in our DFT code, from r²SCAN+rVV10's states, 2 runs (129 to 132 atoms): 1,256 to 2,466 s each on 32 vCPUs (AMD EPYC 9755, Intel Xeon).", "basin hopping on the learned potentials PET-MAD-XS and PET-MAD-S (1.6), 2 runs (131 atoms): 1,469 to 1,570 s each on 16 vCPUs (AMD EPYC, Intel Xeon).", "r²SCAN+rVV10 relaxations of a coverage's candidates in our DFT code, with other functionals' single points (131 atoms): 1,580 s on 16 vCPUs (Intel Xeon).", "relaxations with a learned potential, and not DFT (131 atoms): 1 s on one shared H100."]}